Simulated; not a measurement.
{"title": "Diffusion of Y through ordered Ti₂CN, by Ti vacancies", "series": ["Guests in ordered Ti₂CN, on the Ti site", "Y in conducting nitrides, on a metal's site"], "method": "Plane-wave PAW DFT in our DFT code, in a neutral periodic cell of the ideal crystal, of fixed size, at 0 K, with no zero-point energy or spin–orbit coupling. The learned potential PET-OMat-S 1.0 proposed starting structures, and gives none of the values. r²SCAN relaxed them with quicker settings: a 2×2×2 k-mesh, a smearing of 0.2 eV, coarser grids, larger cores for a host's late metals, and plane waves that fade out around 390 eV. r²SCAN's energies are single points at those structures, on a 6×6×6 mesh (interpolated from a coarser one) with that cutoff at 510 eV and a search for lower electronic and magnetic states, and are extrapolated from a smearing of 0.1 eV to none. PBEsol, RPBE and optB86b-vdW gave single points on the coarse mesh, with spin only where r²SCAN has moments and with those structures stretched to each one's own lattice, and take r²SCAN's correction for the mesh.", "search": "The potential found 26 forms and tried 104 paths between them. r²SCAN then made 15 relaxations, screened the saddles that could matter by single points, and made 23 climbing-image elastic bands, from bent starts. No saddle's vibrations were calculated. The search allows one vacancy, within 5.4 Å of the guest, and at most one host atom on a wrong site, so it leaves out clusters of vacancies. This is diffusion through the perfect lattice, while in a real film grain boundaries are often much faster.", "definitions": "The migration barrier is the highest saddle of the lowest path found on which the guest can travel without end, over the defect's lowest form. The pair has to travel as a whole, so the vacancy must also get round the guest, or leave it and come back. A binding energy is positive where the two attract. The activation energies are the highest saddle over the lone guest on its site, with and without the cost of making the vacancy, and hold at low temperature while few guests are paired. But where a vacancy costs less than the binding energy, most guests on these sites are paired in equilibrium, so the one with equilibrium vacancies counts from the pair, and equals the migration barrier. Clusters aren't allowed for. A guest that prefers another sort of site has to pay that difference too. A removed host atom joins its own pure element (hexagonal close-packed Ti; diamond; N₂ gas), so energies for different sites aren't for one equilibrium. A relaxation volume is by how much the defect would swell the crystal at a fixed shape (which the bulk modulus also assumes), and directions are on the conventional cell's three axes.", "known_errors": "Against measurements, the main method's activation energies with equilibrium vacancies, taken at a pure element's chemical potential or midway between the two and not at these records' narrower limits, were 51% off on average (2.25 eV, and at worst 101% too high, for Mo in MoSi₂) for 10 cases in TiC, ZrC, NbC, NiAl, MoSi₂, TiSi₂, CoSi₂ and TiN, and 9 were too high. That misses our mark for the values. The other functionals erred alike. The cell's size and the search's limits explain a part. The rest, which wasn't tested, is probably that real samples are off stoichiometry, and diffuse by clusters of defects or along boundaries. So diffusion in a real film may be many decades faster. The barrier wasn't checked apart from the other terms. In tests, a final mesh 1.6 times as dense moved 9 barriers by 0.01 eV on average (0.4% of their size, and 0.03 eV at most), and 21 vacancies' formation energies by 0.03 eV on average (1.4% of their size, and 0.13 eV at most). Cells of twice the size moved 14 barriers by 0.09 eV on average (3.0% of their size, and 0.39 eV at most), and 12 vacancies' formation energies by 0.07 eV on average (2.3% of their size, and 0.29 eV at most). VASP in our DFT code's place moved 7 barriers by 0.01 eV on average (0.3% of their size, and 0.02 eV at most), and 4 vacancies' formation energies by 0.01 eV on average (0.3% of their size, and 0.02 eV at most). The search can miss a lower path or form. Of 53 routes that a test searched again, twice as hard and with other potentials, 4 ended with a saddle or a resting form over 0.1 eV lower, and 2 with one that much higher, by up to 23% of the barrier. Binding energies are less sure in proportion. The denser mesh moved 7 of them by 0.03 eV on average (9% of their size, and 0.06 eV at most), and the larger cells moved 10 by 0.04 eV (10%, and 0.14 eV at most).", "host": {"name": "ordered Ti₂CN", "structure": "rock salt with C and N in the γ-LiFeO₂ order, as a model of the random alloy", "space_group": "I4_1/amd (141)", "r²SCAN lattice constants, Å": [4.272, 4.272, 8.582], "r²SCAN bulk modulus, GPa": 280, "supercell": "128 sites, at least 12.08 Å from their images", "formation energy, eV per atom": {"r²SCAN": -1.54, "PBEsol": -1.47, "RPBE": -1.24, "optB86b-vdW": -1.49}, "r²SCAN mean Bader charges, e": {"Ti": 1.83, "C": -1.9, "N": -1.76}}, "values": {"migration barrier, eV": {"r²SCAN": 4.37, "PBEsol": 4.46, "RPBE": 4.05, "optB86b-vdW": 4.35}, "vacancy's formation energy, eV": {"against pure Ti": {"r²SCAN": 5.65, "PBEsol": 6.03, "RPBE": 5.2, "optB86b-vdW": 5.8}}, "activation energy with equilibrium vacancies, eV": {"against pure Ti": {"r²SCAN": 9.88, "PBEsol": 10.4, "RPBE": 9.15, "optB86b-vdW": 10.06}}, "binding energy of the lowest pair, eV": {"r²SCAN": 0.14, "PBEsol": 0.09, "RPBE": 0.11, "optB86b-vdW": 0.09}, "activation energy at a fixed concentration of vacancies, eV": {"r²SCAN": 4.23, "PBEsol": 4.38, "RPBE": 3.94, "optB86b-vdW": 4.26}, "r²SCAN binding energy of a pair 5.22 Å apart, partly with the quicker settings, eV": -0.01, "the path's highest hop that moves the guest": {"in which": "the guest moves 2.83 Å", "its top over the lowest pair, eV": {"r²SCAN": 4.16, "PBEsol": 4.19, "RPBE": 3.93, "optB86b-vdW": 4.12}}, "directions": "That barrier is for travel in all three dimensions.", "agreement": "r²SCAN, PBEsol, RPBE and optB86b-vdW put the migration barrier from 4.05 to 4.46 eV, a spread of 9% of r²SCAN's value."}, "rates": {"about": "Each is log₁₀ of a rate in s⁻¹, as ν exp(−E/kT) with that functional's energy. ν is 7.2 THz, the frequency in a sine-shaped well of the limiting hop's r²SCAN height, length and mass. That leaves out the entropy and the number of equivalent hops, which can add two or more decades, and an error of 0.1 eV is 0.75 decades at 400 °C.", "one pair's passages over the highest saddle": {"100 °C": {"r²SCAN": -46.1, "PBEsol": -47.4, "RPBE": -41.8, "optB86b-vdW": -45.9}, "400 °C": {"r²SCAN": -19.8, "PBEsol": -20.6, "RPBE": -17.5, "optB86b-vdW": -19.7}, "800 °C": {"r²SCAN": -7.7, "PBEsol": -8.1, "RPBE": -6.2, "optB86b-vdW": -7.6}}}, "the lowest form, in r²SCAN": {"form": "The guest is on a site of Ti, 0.16 Å from its centre. Empty site: Ti (2.9 Å from the guest).", "guest's nearest atoms' distances, Å": {"N": [2.21, 2.26, 2.26], "C": [2.25, 2.31, 2.36]}, "guest's Bader charge, e": 1.8, "guest's Bader volume, Å³": 11.1, "guest's moment, μB": 0.0, "relaxation volume, Å³": 8.8, "atoms around the guest (x y z from it, Å)": "N 0.00 0.24 -2.19; C 0.00 -2.23 0.26; N 2.25 0.07 0.11; N -2.25 0.07 0.11; C 0.00 2.31 0.12; C 0.00 0.07 2.36; Ti -2.15 0.05 -2.08; Ti 2.15 0.05 -2.08; Ti 2.14 -2.11 0.07; Ti -2.14 -2.11 0.07; Ti 0.00 2.26 -2.05; Ti 0.00 -2.09 2.28; Ti 2.15 2.24 0.09; Ti -2.15 2.24 0.09; Ti -2.14 0.06 2.30; Ti 2.14 0.06 2.30; Ti 0.00 2.22 2.26"}, "the highest saddle, in r²SCAN": {"on a hop in which": "an atom of Ti moves 2.87 Å", "that atom's nearest atoms' distances, Å": {"N": [1.86, 2.23], "C": [1.89, 2.14]}, "guest's nearest atoms' distances, Å": {"N": [2.21, 2.24, 2.31], "C": [2.29, 2.31, 2.32]}, "guest's Bader charge, e": 1.8, "guest's Bader volume, Å³": 11.1, "guest's moment, μB": 0.0, "relaxation volume, Å³": 15.1, "atoms around the guest (x y z from it, Å)": "N -2.20 0.26 0.05; N 0.11 0.11 -2.24; C 0.02 -2.29 -0.03; N 2.31 0.08 0.05; C 0.07 0.07 2.31; C 0.09 2.32 0.06; Ti 0.20 -1.97 -2.26; Ti -2.11 0.15 -2.15; Ti -2.06 0.06 2.24; Ti 0.03 -2.10 2.22; Ti 2.23 -2.08 0.03; Ti -2.07 2.28 0.04; Ti 0.09 2.27 -2.10; Ti 2.28 0.11 -2.14; Ti 0.07 2.24 2.19; Ti 2.20 0.08 2.24; Ti 2.23 2.23 0.03"}, "path": {"about": "Energies here are r²SCAN's with the quicker settings, over form A, which is the lowest with the final ones. These hops can be repeated without end, and each round advances the guest by 3.02 Å along [1 1 0] on average.", "forms": {"A": {"energy, eV": 0.0, "form": "The guest is on a site of Ti, 0.16 Å from its centre. Empty site: Ti (2.9 Å from the guest)."}, "B": {"energy, eV": 0.24, "form": "The guest is on a site of Ti, 0.06 Å from its centre. Empty site: Ti (3.0 Å from the guest)."}, "C": {"energy, eV": 0.13, "form": "The guest is on a site of Ti, 0.12 Å from its centre. Empty site: Ti (2.9 Å from the guest)."}, "D": {"energy, eV": 0.09, "form": "The guest is on a site of Ti, 0.07 Å from its centre. Empty site: Ti (5.2 Å from the guest)."}, "E": {"energy, eV": 0.31, "form": "The guest is on a site of Ti, 0.07 Å from its centre. Empty site: Ti (4.3 Å from the guest)."}}, "hops": [{"from": "A", "to": "B", "in which": "the guest moves 2.84 Å", "top, eV": 4.05}, {"from": "B", "to": "C", "in which": "an atom of Ti moves 3.0 Å", "top, eV": 4.2}, {"from": "C", "to": "D", "in which": "an atom of Ti moves 2.87 Å", "top, eV": 4.34}, {"from": "D", "to": "E", "in which": "an atom of Ti moves 2.93 Å", "top, eV": 3.88}, {"from": "E", "to": "D", "in which": "an atom of Ti moves 2.93 Å", "top, eV": 3.88}, {"from": "D", "to": "C", "in which": "an atom of Ti moves 2.87 Å", "top, eV": 4.34}, {"from": "C", "to": "C", "in which": "the guest moves 2.83 Å", "top, eV": 4.12}, {"from": "C", "to": "B", "in which": "an atom of Ti moves 3.0 Å", "top, eV": 4.2}, {"from": "B", "to": "A", "in which": "the guest moves 2.84 Å", "top, eV": 4.05}]}, "run_times": ["r²SCAN relaxation of the perfect supercell, in our DFT code (128 atoms): 63 s on 16 vCPUs (AMD EPYC).", "r²SCAN single points at the full cutoff, on the fine mesh with a search for lower electronic states, and on the coarse mesh, in our DFT code, 2 runs (127 to 128 atoms): 909 to 1,407 s each on 16 vCPUs (AMD EPYC).", "single points in PBEsol, RPBE, optB86b-vdW, in our DFT code, 2 runs (127 to 128 atoms): 143 to 156 s each on 8 vCPUs (AMD EPYC).", "relaxations of a reference crystal or molecule in each functional, in our DFT code, 10 runs (2 to 8 atoms): 5 to 119 s each on 8 vCPUs (AMD EPYC).", "a search for forms and paths with the learned potential PET-OMat-S 1.0, which only proposes structures (127 atoms): 656 s on 8 vCPUs (Intel Xeon).", "a stretch of the search for the lowest path, which is many r²SCAN relaxations and elastic bands, in our DFT code (127 atoms): 377 s on one H100.", "r²SCAN single points at the full cutoff, on the fine mesh with a search for lower electronic states, and on the coarse mesh, in our DFT code, 8 runs (127 to 128 atoms): 37 to 44 s each on one H100.", "single points in PBEsol, RPBE, optB86b-vdW, in our DFT code, 2 runs (127 to 128 atoms): 14 to 51 s each on one H100.", "a search for single sites' forms with the learned potential PET-OMat-S 1.0, which only proposes structures, 2 runs (127 to 128 atoms): 58 to 212 s each on 4 vCPUs (AMD EPYC, Intel Xeon).", "r²SCAN relaxations of one site, in our DFT code, 2 runs (127 to 128 atoms): 92 to 420 s each on 8 vCPUs (AMD EPYC, AMD EPYC 9755)."]}